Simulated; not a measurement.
{"formula": "CdGa4Sb4S", "space_group": "R3m", "property": "surface energy and band edges", "of": {"face": "(0 0 0 1)", "terminations": ["Ga, with Sb at 0.89 Å and Cd at 3.66 Å beneath it as cut", "Sb, with Ga at 0.88 Å, Sb at 3.53 Å, Ga at 4.42 Å, Sb at 7.07 Å, Ga at 7.95 Å and S at 10.26 Å beneath it as cut"]}, "method": {"name": "r²SCAN+rVV10 on a slab", "program": "dft"}, "notes": ["The cut breaks 6.3 Ga–Sb (2.65 Å) bonds per nm², for the two new faces together.", "The slab's two sides differ, so its energy and stress are their means, and any pair of numbers is in the order of the terminations.", "The slab is bare and stoichiometric. A learned potential (PET-OMat) chose its cut.", "The values leave out spin–orbit coupling.", "The remaining notes are on the crystal's structure and ground state.", "The ground state's two gaps alone don't show whether spin–orbit coupling has inverted the bands.", "With spin–orbit coupling a gap in r²SCAN+rVV10 is usually too narrow, unless the bands are inverted, so it needn't be nearer the real one than the gap without."], "caution": "Some of these results are doubtful; see the notes after them.", "values": {"mean_surface_energy_J_per_m2": null, "ionisation_energy_eV": null, "electron_affinity_eV": null}, "structure": {"cell": {"a": 4.289, "c": 52.38}, "sites": [["Cd", "3a", 0, 0, 0], ["Ga", "3a", 0, 0, 0.1961], ["Ga", "3a", 0, 0, 0.3946], ["Ga", "3a", 0, 0, 0.5969], ["Ga", "3a", 0, 0, 0.7952], ["Sb", "3a", 0, 0, 0.1455], ["Sb", "3a", 0, 0, 0.5463], ["Sb", "3a", 0, 0, 0.7446], ["Sb", "3a", 0, 0, 0.9471], ["S", "3a", 0, 0, 0.3504]], "relaxed_in": "r²SCAN+rVV10", "starting_structure": "a calculated one, made by putting other elements into a structure from the Materials Project or the Crystallography Open Database and relaxing it with the learned potential PET-OMat", "slab": {"atoms": 20, "thickness_A": 34.9, "surface_cell": {"a": 4.29, "b": 4.29, "gamma": 120.0}}}, "ground_state": {"method": "r²SCAN+rVV10", "program": "dft", "energy_above_hull_meV_per_atom": 8, "magnetic_order": "none"}, "notes_on_the_results": {"notes": ["As cut, the slab seems to have an electric field inside, from a polar cut or from charge that passes between its sides, and it wasn't relaxed. Another termination of this face needn't have one. Such a field tilts a slab's levels, and makes its energy depend on its thickness. So its figures are unreliable, and none is given as a value.", "The remaining notes are on the crystal's structure and ground state.", "In r²SCAN+rVV10, a gap as narrow as this crystal's is often half the real one, or less."], "on_the_method": {"known_error": "None applies, since it gives no value."}}, "run_times": {"this_property": ["The learned potential PET-OMat, first guess at the structure, which DFT may not use (10 atoms): 7 s on 4 vCPUs (Intel Xeon).", "The learned potential PET-OMat, screening and relaxations of candidate slabs, 5 runs (at most 128 atoms): from 20 s (1 face) to 6.9 min (14 faces) on 16 vCPUs (AMD EPYC), summing to 12 min.", "r²SCAN+rVV10 relaxation in a fixed cell, 6 runs (cell with vacuum): from 77 s (50 atoms, 6 k-points, 4 steps) to 8.1 min (100 atoms, 9 k-points, 4 steps) on 16 vCPUs (AMD EPYC), summing to 21 min.", "r²SCAN+rVV10 relaxation in a fixed cell (160 atoms, 9 k-points, cell with vacuum, 6 steps): 12 min on 32 vCPUs (AMD EPYC).", "r²SCAN+rVV10 single point, 32 runs: from 10 s (10 atoms, 112 k-points) to 20 min (100 atoms, 28 k-points, cell with vacuum) on 16 vCPUs, summing to 1.9 h.", "r²SCAN+rVV10 single point, 3 runs (10 atoms): from 57 s (98 k-points) to 1.9 min (140 k-points) on 4 vCPUs (Intel Xeon), summing to 4.0 min.", "r²SCAN+rVV10 single point, 2 runs (160 atoms, 13 k-points, cell with vacuum): 8.6 to 11 min each on 32 vCPUs (AMD EPYC).", "r²SCAN+rVV10 single point with band energies, 2 runs (80 atoms, cell with vacuum): 4.1 min (7 k-points, bands at 15 k-points) and 4.8 min (8 k-points, bands at 17 k-points) on 16 vCPUs (AMD EPYC).", "r²SCAN+rVV10 single point with band energies, 2 runs (10 atoms, bands at 1 k-point): 23 s (64 k-points) and 28 s (100 k-points) on 4 vCPUs (Intel Xeon).", "r²SCAN+rVV10 single point with band energies (160 atoms, 13 k-points, bands at 15 k-points, cell with vacuum): 19 min on 32 vCPUs (AMD EPYC).", "HSE06 single point with band energies (10 atoms, 64 k-points, bands at 2 k-points): 46 s on 16 vCPUs (AMD EPYC).", "HSE06 single point (50 atoms, 3 k-points, cell with vacuum): 26 min on 16 vCPUs (AMD EPYC).", "HSE06 single point (50 atoms, 4 k-points, cell with vacuum): 35 min on 32 vCPUs (AMD EPYC).", "Together these used 94 vCPU-hours.", "These runs were for 10 cuts of its faces together."]}}